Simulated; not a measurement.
{"formula": "Ni3AlB", "space_group": "P6_3/mmc", "property": "orbital make-up of the electronic states", "method": {"name": "r²SCAN, with Löwdin's projections of the states", "program": "our DFT code", "known_error": "In our tests on 61 crystals, our DFT code and VASP agreed within 0.05 eV on a centre and 1 point on a share nine times in ten, but another choice of orbitals often changes a share by 10 to 60% of itself, and typically moves a centre by 0.1 eV, or by 0.3 for an early metal's d and 0.7 for a metal's p."}, "notes": ["Our DFT code projects the states on free atoms' orbitals, made orthogonal by Löwdin's method, and our own script averages over energy, so counts and shares are approximate.", "A shell's centre is the mean energy of the middle 80% of its filled states, over all its element's atoms, and its marks are the means around their 10% and 90% points. Its count includes its share of the bonds, so a formally empty shell has one too.", "Energies are from the Fermi level, and states are counted down to −12 eV, or −17 for Al 3p and B 2p. A shell may have gaps between its marks, so its centre is a mean and needn't be a level. Weight in a distant band can pull a mark far out, and the centre too.", "Densities of states are of both spins, and are converged to about 5%, except beside narrow peaks and in dips. Those at the Fermi level are averaged over about 0.1 eV, so beside a steep edge they take in its tail.", "The rest of the states lies in shells that aren't named, such as most elements' outer s, or in no orbital, as between the atoms. Most metals' empty p shells aren't projected on, so their neighbours' counts and shares take in part of that weight."], "values": {"filled_shells": {"Ni 3d": {"electrons_per_atom": 8.8, "centre_eV": -2.22, "lower_mark_eV": -4.3, "upper_mark_eV": -0.8}, "Al 3p": {"electrons_per_atom": 2.4, "centre_eV": -3.85, "lower_mark_eV": -7.5, "upper_mark_eV": -1.1}, "B 2p": {"electrons_per_atom": 2.7, "centre_eV": -5.29, "lower_mark_eV": -9.2, "upper_mark_eV": -1.5}}, "states_at_the_fermi_level_per_eV_per_atom": 0.53, "mean_states_per_eV_per_atom_in_ranges_from_the_fermi_level": {"−1.5 to 0 eV": 1.22, "−0.3 to 0 eV": 0.66, "0 to 0.3 eV": 0.39, "0 to 1.5 eV": 0.26}, "shares_at_the_fermi_level_percent": {"Ni 3d": 69, "B 2p": 12, "Al 3p": 9, "the rest": 10}, "states_at_the_fermi_level_per_eV_per_atom_of_its_element": {"Ni 3d": 0.61, "Al 3p": 0.25, "B 2p": 0.32}}, "structure": {"cell": {"a": 5.404, "c": 4.066}, "sites": [["Ni", "6h", 0.8187, 0.6374, 0.25], ["Al", "2c", "1/3", "2/3", 0.25], ["B", "2a", 0, 0, 0]], "relaxed_in": "r²SCAN", "starting_structure": "a calculated one from the Alexandria database"}, "ground_state": {"method": "r²SCAN", "program": "our DFT code", "energy_above_hull_meV_per_atom": 101, "magnetic_order": "none"}, "notes_on_the_results": {"notes": ["Within 1.5 eV of the Fermi level the density of states, per eV and atom and averaged over about 0.1 eV, is highest (2.28) at −1.05 eV. It stays above half of that from −2.28 to −0.83 eV, which reaches beyond those 1.5 eV. Within 1.5 eV of the Fermi level it is lowest (0.12) at the upper end of that range."]}, "run_times": {"this_property": ["Our DFT code, r²SCAN single point with density of states (10 atoms, 576 k-points, 3,136-point k-mesh for the density of states): 13 s on 16 vCPUs (AMD EPYC)."]}}